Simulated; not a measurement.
{"formula": "C18H13Br2Cl", "space_group": "C2", "property": "spin–orbit splittings at the band edges", "method": {"name": "r²SCAN with spin–orbit coupling", "program": "dft", "known_error": "In our tests on 11 semiconductors with no atom heavier than tellurium, r²SCAN's split-off energies were typically 5% under the measured ones (in Carrier and Wei, arXiv:cond-mat/0403409), while its gaps are usually too narrow, and its spin splittings have had only one test against measurement (Sakano et al., arXiv:1205.3005)."}, "notes": ["The bands, and so the gap, were made self-consistent with spin–orbit coupling, with no atom moved.", "Coordinates of k are in the reciprocal axes of the conventional cell.", "The remaining notes are on the crystal's structure and ground state.", "In a crystal of molecules, the gap in r²SCAN+rVV10 was typically 35 to 45% narrower than by G₀W₀ in our tests."], "values": {"r²SCAN_gap_without_the_coupling_eV": 2.97, "r²SCAN_gap_with_the_coupling_eV": 2.97, "valence_top_at": "zone-boundary point k = (1, 0, 0)", "conduction_bottom_at": "near k = (0.96, 0.46, −0.5)", "valence_spin_splitting_meV": 0, "valence_spin_splitting_coefficient_α_eV_Å": "under 0.05", "conduction_spin_splitting_meV": 5, "conduction_spin_splitting_coefficient_α_eV_Å": "under 0.05"}, "structure": {"cell": {"a": 24.891, "b": 6.647, "c": 10.214, "beta": 111.73}, "sites": [["C", "4c", 0.0276, 0, 0.22], ["C", "4c", 0.0426, 0.9341, 0.3599], ["C", "4c", 0.049, 0.179, 0.1926], ["C", "4c", 0.0777, 0.3756, 0.7495], ["C", "4c", 0.0794, 0.046, 0.4695], ["C", "4c", 0.0856, 0.3002, 0.3031], ["C", "4c", 0.1022, 0.2312, 0.4455], ["C", "4c", 0.1086, 0.4862, 0.2804], ["C", "4c", 0.1329, 0.2632, 0.7912], ["C", "4c", 0.1422, 0.3446, 0.5581], ["C", "4c", 0.1451, 0.5973, 0.3895], ["C", "4c", 0.1543, 0.1642, 0.921], ["C", "4c", 0.1646, 0.2567, 0.7023], ["C", "4c", 0.1624, 0.5265, 0.5295], ["C", "4c", 0.2066, 0.0613, 0.9635], ["C", "4c", 0.2026, 0.6529, 0.6428], ["C", "4c", 0.2178, 0.1578, 0.748], ["C", "4c", 0.2389, 0.061, 0.878], ["H", "4c", -0.0006, 0.9085, 0.1342], ["H", "4c", 0.0256, 0.7931, 0.3811], ["H", "4c", 0.0384, 0.2306, 0.0855], ["H", "4c", 0.0524, 0.3374, 0.8127], ["H", "4c", 0.0515, 0.3667, 0.6377], ["H", "4c", 0.0915, 0.9912, 0.5765], ["H", "4c", 0.1298, 0.1684, 0.9894], ["H", "4c", 0.1619, 0.7393, 0.369], ["H", "4c", 0.1948, 0.8126, 0.6216], ["H", "4c", 0.2036, 0.6169, 0.7472], ["H", "4c", 0.2217, 0.9812, 0.063], ["H", "4c", 0.2198, 0.4836, 0.089], ["H", "4c", 0.2422, 0.1543, 0.6793], ["Br", "4c", 0.0934, 0.6703, 0.7838], ["Br", "4c", 0.2162, 0.1175, 0.3441], ["Cl", "4c", 0.0922, 0.5741, 0.1099]], "relaxed_in": "r²SCAN+rVV10", "starting_structure": "a measured one from the Crystallography Open Database"}, "ground_state": {"method": "r²SCAN+rVV10", "program": "dft", "energy_above_hull_meV_per_atom": 148, "magnetic_order": "none"}, "notes_on_the_results": {"notes": ["Without the coupling, neither edge is a threefold level that lies clear of the other bands, so no split-off energy is given.", "Spins at the valence edge: the band's two branches lie within 1 meV of each other. Near the zone-boundary point k = (1, 0, 0) they have no splitting that is linear in k, or one with a coefficient under 0.05 eV Å. The fit gives about 0.019, which is too small to be resolved here.", "Spins at the conduction edge: the band's two branches lie 4.9 meV apart. The edge lies 0.131 Å⁻¹ from the zone-boundary point k = (0.5, 0.5, −0.5), where time reversal makes them meet, and 2.9 meV lower than the band there. Near that point they have no splitting that is linear in k, or one with a coefficient under 0.05 eV Å. The fit gives about 0.029, which is too small to be resolved here.", "The remaining notes are on the crystal's structure and ground state.", "Its volume ends 6% smaller than in the measured structure from which it began. The calculation leaves out thermal and zero-point expansion."]}, "run_times": {"this_property": ["r²SCAN single point, 2 runs (68 atoms): 18 s (15 k-points) and 32 s (48 k-points) on 16 vCPUs (Intel Xeon).", "r²SCAN single point with band energies, 2 runs (68 atoms, 15 k-points): 30 s (bands at 21 k-points) and 57 s (bands at 40 k-points) on 16 vCPUs (Intel Xeon).", "r²SCAN+SOC single point with band energies (68 atoms, 15 k-points, with a search for the band edges over many further k-points): 4.4 min on 16 vCPUs (Intel Xeon).", "Together these used 1.8 vCPU-hours."]}}